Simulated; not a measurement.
{"formula": "DyCd2SbO6", "space_group": "R3", "property": "refractive index and optical absorption", "method": {"name": "r²SCAN by independent particles, moved to HSE06's gap, without excitons, local fields, phonons or spin–orbit coupling", "program": "our DFT code", "known_error": "We have no test with 4f electrons held in the core, and in our tests on 54 other crystals with direct gaps over 1.2 eV, it missed the refractive index measured below the gap by 3% on average."}, "notes": ["If p, d or f levels of Sb form a band edge, spin–orbit coupling mixes them, which can brighten a weak or forbidden transition, though not one that parity forbids. The 4f electrons of Dy are held in the core, so every transition from or to them is missing, and the real crystal can absorb light below these onsets.", "The onsets share the error of HSE06's gap. In our tests on six semiconductors with 4f electrons in the core, HSE06's gap was narrower than the measured one, mostly an edge of absorption, by 0.35 eV on average and by up to 0.6.", "The remaining notes are on the crystal's structure and ground state.", "Dy is calculated as trivalent, with its 4f electrons held in the core, so their moment and levels are left out. Its PAW file is pslibrary's, regenerated with an added f projector that was set by agreement with VASP.", "The gap in r²SCAN is usually too narrow, but the 4f levels that are left out, above all Pr's and Tb's, can really lie inside a wide gap, and make the real one narrower still.", "The ground state's values with spin–orbit coupling are our DFT code's without it, plus the changes that VASP finds in r²SCAN, since our DFT code can't add it with our PAW files that hold 4f electrons in the core."], "values": {"refractive_index_at_long_wavelengths": 1.97, "electronic_permittivity": 3.89, "refractive_index_at_589_nm": 2.01, "refractive_index_at_589_nm_by_polarisation": {"across c": 2.03, "along c": 1.98}, "birefringence_at_long_wavelengths": 0.041, "birefringence_at_589_nm": 0.044, "abbe_number": 32, "onset_of_direct_absorption_at_1_per_μm_eV": 4.1, "onset_above_band_gap_eV": 0.63, "onset_of_direct_absorption_at_10_per_μm_eV": 4.66, "direct_absorption_at_589_nm_per_μm": 0, "efficiency_of_an_ideal_solar_cell_0.5_μm_thick_by_direct_absorption_percent": 0.2}, "structure": {"cell": {"a": 5.597, "c": 14.551}, "sites": [["Dy", "3a", 0, 0, 0], ["Cd", "3a", 0, 0, 0.223], ["Cd", "3a", 0, 0, 0.7279], ["Sb", "3a", 0, 0, 0.5055], ["O", "9b", 0.0297, 0.7352, 0.5913], ["O", "9b", 0.0585, 0.344, 0.1003]], "relaxed_in": "r²SCAN", "starting_structure": "a calculated one from the Alexandria database"}, "ground_state": {"method": "r²SCAN", "program": "our DFT code", "energy_above_hull_meV_per_atom": 6, "magnetic_order_without_4f_moments": "none"}, "notes_on_the_results": {"notes": ["Every transition is moved up by 1.00 eV, which makes the least direct gap 3.46 eV, as in HSE06. That is also its band gap.", "The transition across r²SCAN's least direct gap, at Γ, is weak: its Kane energy 2|p|²/m is 0.07 eV, as a mean over polarisations (0.10 across c and 0.00 along c). That is summed over the 2 transitions within about 0.03 eV of the lowest. The first transition at that point whose mean Kane energy is 1 eV or more lies 0.64 eV higher.", "Direct absorption that is under 1 per μm, but can still matter in a thick piece, begins at the least direct gap of 3.46 eV.", "The polarisations' onsets lie close together: their spread, from where one reaches 1 per μm to where all do, is 0.05 eV.", "Up to 10 eV, the mean ε₂, smoothed by 0.1 eV, has peaks of 2.9 at 7.0 eV and 4.3 at 8.6 eV."]}, "run_times": {"this_property": ["Our DFT code, HSE06 single point (10 atoms, 4×4×4 k-mesh): 27 s on 16 vCPUs (Intel Xeon).", "Our DFT code, r²SCAN single point with independent-particle optics (10 atoms, 5×5×5 k-mesh, 86 bands, k·p interpolation between the k-points): 41 s on 4 vCPUs (Intel Xeon).", "Our DFT code, r²SCAN single point with independent-particle optics (10 atoms, 5×5×5 k-mesh, 1 k-point for the optics, 20 empty bands): 15 s on 4 vCPUs (Intel Xeon).", "Together these used 11 vCPU-minutes."]}}